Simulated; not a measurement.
{"material": "amorphous La₆₈Al₂₁Si₁₁ oxide", "family": "amorphous high-κ oxides", "design": {"base": "La", "second": "Si", "second_percent": 11, "third": "Al", "third_percent": 21, "fourth": null, "fourth_percent": 0, "nitrogen": 0}, "nominal_atomic_percent": {"Al": 8.22, "La": 26.61, "O": 60.86, "Si": 4.31}, "method": "The learned potential PET-MAD-S 1.6 cooled 6 melts of about 98 atoms (starting temperature 3800 to 4100 K) at 84 to 89 K/ps, with its pressure corrected to DFT's, to 45% of their starting temperature, and then to 300 K in a few ps. r²SCAN+rVV10 then relaxed each glass's atoms and volume at 0 K. Springs kept the hot anions from pairing. So fast a quench leaves more disorder than a real glass has, and the composition may really crystallise or unmix. VASP then calculated the cells in r²SCAN+rVV10 at one k-point, without spin. A cell counts as relaxed if no force is over 0.15 eV/Å. A learned potential proposes how the ions follow a strain or a field, and directions in which it slides are pinned. That can leave one cell's modulus a fifth too high. The moduli are Voigt's averages, an upper bound. Neighbours are counted within 1.32 times the cation's usual distance to its three nearest anions, and their means are over the cations. The mean bond length averages each kind of bond's median. The formation energy is from the elements' crystals and molecules, whose runs had their own cutoff and k-meshes, with no correction. The electrons' responses are plain r²SCAN's. The spectrum is of independent electrons on a finer mesh, with the empty bands raised by HSE06's shift. Tauc's line is fitted where α is 30,000 to 200,000 per cm, and no gap is given where it ends well below the cells' lowest transitions. The index is at 633 nm, from ε∞ in a finite field, with that spectrum's dispersion.", "check_against_measurements": {"summary": "Against measurements on dense films and bulk glasses of oxides and oxynitrides, this method's mean error, and its root-mean-square error in a change, were: density 1% low and 5% (45 cases); Young's modulus 18% low and 21% (29 cases); index 1% high and 3% (34 cases); dielectric constant κ 3% low and 37% (76 cases); Tauc gap 13% low and 23% (31 cases, and 1 with no value). Over amorphous materials of all sorts, they were 1% high and 2% for 50 bond lengths, and 1% high and 13% for 53 coordination numbers. No formation energy or thermal conductivity was compared.", "properties": {"density": {"bar": "met", "least_change_taken_as_resolved": "12%"}, "Young's modulus": {"bar": "missed, with an error in a change of 21% (23% among films), against a bar of 11% and 64% for predicting no change", "least_change_taken_as_resolved": "26%"}, "refractive index": {"bar": "missed, with an error in a change of 4.1% among films, against a bar of 3.5% and 19% for predicting no change", "least_change_taken_as_resolved": "7%"}, "dielectric constant κ": {"bar": "missed, with an error in a change of 37% (45% among films), against a bar of 15% and 90% for predicting no change", "least_change_taken_as_resolved": "57%"}, "Tauc gap": {"bar": "missed, with an error in a change of 23%, against a bar of 9% and 39% for predicting no change", "least_change_taken_as_resolved": "26%"}, "mean bond length": {"bar": "missed, with an error in a change of 2.7% among films, against a bar of 2% and 22% for predicting no change", "least_change_taken_as_resolved": "4%"}, "mean coordination number": {"bar": "missed, with an error in a change of 13% (15% among films), against a bar of 10% and 69% for predicting no change", "least_change_taken_as_resolved": "17%"}}}, "known_limit": "In the comparison with measurements, five of nine films with much La or Zr had a calculated κ of 1.6 to 1.8 times the measured one, though two of LaLuO₃ had a third too little. So a rise in κ that comes from adding either may not be real.", "density_g_per_cm3": {"mean": 5.38, "standard_error": 0.027, "cells": 6}, "youngs_modulus_gpa": {"mean": 73.945, "standard_error": 2.8, "cells": 6}, "refractive_index": {"mean": 1.937, "standard_error": 0.006, "cells": 4}, "static_dielectric_constant": {"mean": 19.483, "standard_error": 0.562, "cells": 4}, "tauc_gap_ev": {"mean": 5.371, "standard_error": 0.053, "cells": 4}, "mean_coordination": {"mean": 5.852, "standard_error": 0.048, "cells": 6}, "mean_bond_length_angstrom": {"mean": 2.317, "standard_error": 0.005, "cells": 6}, "formation_energy_ev_per_atom": {"mean": -3.553, "standard_error": 0.004, "cells": 6}, "reuss_lower_bound_on_youngs_modulus_gpa": 57.393, "neighbours": {"Al": {"O": {"number": 4.021, "median_distance_angstrom": 1.767}}, "La": {"O": {"number": 6.712, "median_distance_angstrom": 2.484}}, "O": {"Al": {"number": 0.542, "median_distance_angstrom": 1.767}, "La": {"number": 2.941, "median_distance_angstrom": 2.484}, "Si": {"number": 0.281, "median_distance_angstrom": 1.63}}, "Si": {"O": {"number": 4.0, "median_distance_angstrom": 1.63}}}, "spectrum": {"note": "Near and below the gap it includes the defect states that so fast a quench leaves.", "photon_energy_ev": [4.4, 4.9, 5.4, 5.9, 6.4, 6.9, 7.4, 7.9, 8.4], "epsilon_2": [0.0, 0.0, 0.057, 0.324, 1.084, 2.537, 3.594, 3.752, 3.705]}, "notes_on_the_results": {"remarks": ["HSE06's highest filled and lowest empty levels at Γ, which may be a defect's, lie 5.06, 5.03, 5.11, 5.08 eV apart in the cells. It puts the six levels on each side of the gap 1.14 eV further apart, on average, than r²SCAN does.", "Tauc's line is fitted to the cells' mean r²SCAN spectrum of independent electrons, raised by that much, where α is 30,000 to 200,000 cm⁻¹. α first reaches 10,000 cm⁻¹ at 5.50 eV and 100,000 cm⁻¹ at 6.25 eV.", "The cells' own indices are 1.943, 1.937, 1.919, 1.947, and those cells' mean density is 5.361 g/cm³."]}, "run_times": ["melt and quench on the learned potential PET-MAD-S 1.6 (with VASP's single points, to correct its pressure), 6 runs (97 to 100 atoms): 3,851 to 13,198 s each on 4 vCPUs (AMD EPYC, Intel Xeon).", "r²SCAN+rVV10 relaxation in VASP, 6 runs (97 to 100 atoms): 477 to 3,428 s each on 16 vCPUs (AMD EPYC, Intel Xeon).", "r²SCAN response to a field in VASP, 4 runs (97 to 100 atoms): 2,105 to 3,480 s each on 16 vCPUs (AMD EPYC, Intel Xeon).", "r²SCAN+rVV10 force constants in VASP, 4 runs (97 to 100 atoms): 1,019 to 1,586 s each on 16 vCPUs (AMD EPYC).", "r²SCAN+rVV10 elastic constants in VASP, 6 runs (97 to 100 atoms): 1,493 to 2,544 s each on 16 vCPUs (AMD EPYC, Intel Xeon).", "HSE06 levels in VASP, 4 runs (97 to 100 atoms): 264 to 482 s each on 16 vCPUs (AMD EPYC, Intel Xeon).", "r²SCAN optical spectrum in VASP, 4 runs (97 to 100 atoms): 1,035 to 2,237 s each on 16 vCPUs (AMD EPYC, Intel Xeon)."]}